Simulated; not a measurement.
{"formula": "CoAu2(CN)8·8H2O", "space_group": "P-1", "property": "Mössbauer parameters", "of": {"nucleus": "197Au"}, "method": {"name": "r²SCAN+rVV10", "program": "dft", "known_error": "Those of linear gold(I) were 11 to 38% too small, and those of square-planar gold(III) up to 1.9 mm/s off, most of all where the measured one is near zero. These runs use the DFT code's usual PAW data, as the ground state did."}, "notes": ["The hyperfine field rests on the calculated magnetic order, leaves out its orbital and dipolar parts, which can be as large, and isn't given as a value. It has hardly been tested at this nucleus, and may be several times off.", "Spin–orbit coupling is left out, which can move the gradients at and beside Au. In our tests it moved some heavy elements' by next to nothing, and Bi's in Bi₂Se₃ by over half.", "The gradients are those of the magnetic state, whose order, uneven filling of the orbitals or slight distortion can give a site a gradient or an asymmetry that the structure's symmetry forbids.", "The line was fitted to shifts from −1.47 to +2.45 mm/s, so one outside that range may be further off.", "The remaining notes are on the crystal's structure and ground state.", "Without a U, the gap in r²SCAN+rVV10 of a compound with moments on an open d shell can be several times too narrow.", "r²SCAN+rVV10 can choose the wrong magnetic order, or give one to a crystal that really has none."], "caution": "The crystal's structure or ground state is in some doubt; see the notes after the results.", "structure": {"cell": {"a": 6.378, "b": 8.295, "c": 10.093, "alpha": 93.16, "beta": 105.59, "gamma": 99.5}, "sites": [["Co", "1a", 0, 0, 0], ["Au", "1f", 0.5, 0, 0.5], ["Au", "1g", 0, 0.5, 0.5], ["C", "2i", 0.0069, 0.4232, 0.6842], ["C", "2i", 0.1003, 0.7294, 0.5917], ["C", "2i", 0.3198, 0.0076, 0.3063], ["C", "2i", 0.4512, 0.2233, 0.5518], ["O", "2i", 0.0159, 0.2532, 0.0335], ["O", "2i", 0.2564, 0.035, 0.9129], ["O", "2i", 0.3991, 0.4489, 0.1637], ["O", "2i", 0.4131, 0.7039, -0.0002], ["N", "2i", 0.0168, 0.3823, 0.7926], ["N", "2i", 0.1575, 0.8618, 0.6465], ["N", "2i", 0.2174, 0.0123, 0.1939], ["N", "2i", 0.4256, 0.3533, 0.5827], ["H", "2i", 0.0173, 0.3016, 0.9462], ["H", "2i", 0.1476, 0.3186, 0.1023], ["H", "2i", 0.2304, -0.003, 0.8158], ["H", "2i", 0.264, 0.7295, 0.9718], ["H", "2i", 0.3841, 0.1275, 0.9414], ["H", "2i", 0.4048, 0.6188, 0.0635], ["H", "2i", 0.4722, 0.4955, 0.2589], ["H", "2i", 0.4993, 0.3913, 0.1281]], "relaxed_in": "r²SCAN+rVV10", "starting_structure": "a measured one from the Crystallography Open Database"}, "values": {"sites": {"Au1": {"isomer_shift_mm_per_s": null, "quadrupole_splitting_mm_per_s": 6.16, "Vzz_1e21_V_per_m2": 58.0, "asymmetry": 0.04, "Vzz_axis": "at 90° to its shortest bond (to C)", "contact_hyperfine_field_T": null}, "Au2": {"isomer_shift_mm_per_s": null, "quadrupole_splitting_mm_per_s": 6.46, "Vzz_1e21_V_per_m2": 60.9, "asymmetry": 0.06, "Vzz_axis": "at 90° to its shortest bond (to C)", "contact_hyperfine_field_T": null}}}, "ground_state": {"method": "r²SCAN+rVV10", "program": "dft", "energy_above_hull_meV_per_atom": 293, "magnetic_order": "ferromagnetic", "kind_of_order_is_decided_in_this_method": false}, "notes_on_the_results": {"notes": ["The parameters are for atoms at rest. Velocities are for the γ ray of 77.3 keV. The splitting has the sign of eQVzz, for the ground level's tabulated quadrupole moment Q of +547 mb (Stone, IAEA, INDC(NDS)-0833, 2021). A site's number counts its element's sites in the structure's order.", "At Au1 the isomer shift comes out as +3.88 mm/s.", "At Au1 the calculation gives a contact hyperfine field of +4.2 T, counted as positive along the crystal's net spin moment.", "At Au2 the isomer shift comes out as +3.94 mm/s.", "At Au2 the calculation gives a contact hyperfine field of +0.1 T, counted as positive along the crystal's net spin moment.", "By Löwdin's projections in the DFT code, Au1's d orbitals hold 9.07 electrons, and dxy + dx²−y² − (dxz + dyz)/2 − dz² is −0.60, with z along the axis of Vzz; Au2's d orbitals hold 9.07 electrons, and dxy + dx²−y² − (dxz + dyz)/2 − dz² is −0.60, with z along the axis of Vzz. These counts move charge from anions to cations, so they compare only between sites with like neighbours, and to about 0.03 electron. A positive imbalance makes Vzz more positive, but uneven p orbitals, which aren't counted, often outweigh it.", "The isomer shift is against a source in Pt, from the density at the nucleus by a straight line that is fitted to the measured shifts of 12 sites. It misses those by nearly a fifth of their range, so the shift isn't given as a value.", "The remaining notes are on the crystal's structure and ground state.", "Its volume ends 6% smaller than in the measured structure from which it began. The calculation leaves out thermal and zero-point expansion.", "The magnetic order is undecided, since the lowest states are too close to rank with confidence."]}, "run_times": {"this_property": ["r²SCAN+rVV10 single point with electric field gradients (43 atoms, 96 k-points, spin-polarised): 76 s on 16 vCPUs (Intel Xeon).", "r²SCAN+rVV10 single point (43 atoms, 96 k-points, spin-polarised): 2.2 min on 16 vCPUs (AMD EPYC).", "Together these used 56 vCPU-minutes."]}}